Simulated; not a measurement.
{"formula": "Cs2ThCl4F2", "space_group": "C2/m", "property": "spin–orbit splittings at the band edges", "method": {"name": "r²SCAN with spin–orbit coupling", "program": "dft", "known_error": "In our tests on 11 semiconductors with no atom heavier than tellurium, r²SCAN's split-off energies were typically 5% under the measured ones (in Carrier and Wei, arXiv:cond-mat/0403409), while its gaps are usually too narrow, and its spin splittings have had only one test against measurement (Sakano et al., arXiv:1205.3005)."}, "notes": ["The bands, and so the gap, were made self-consistent with spin–orbit coupling, with no atom moved.", "The crystal has an inversion, which with time reversal keeps every level twofold, so no band's spins are split.", "Coordinates of k are in the reciprocal axes of the conventional cell.", "The remaining notes are on the crystal's structure and ground state.", "The gap of a halide in r²SCAN+rVV10 is typically 25 to 35% too narrow, by our tests."], "structure": {"cell": {"a": 12.015, "b": 7.74, "c": 5.846, "beta": 100.33}, "sites": [["Cs", "4i", 0.3356, 0, 0.6788], ["Th", "2a", 0, 0, 0], ["Cl", "8j", 0.1032, 0.2556, 0.7923], ["F", "4i", 0.1416, 0, 0.2833]], "relaxed_in": "r²SCAN+rVV10", "starting_structure": "a calculated one, made by putting other elements into a structure from the Materials Project or the Crystallography Open Database and relaxing it with the learned potential PET-OMat"}, "values": {"r²SCAN_gap_without_the_coupling_eV": 5.68, "r²SCAN_gap_with_the_coupling_eV": 5.66, "valence_top_at": "zone-boundary point k = (0, 0, 0.5)", "conduction_bottom_at": "near k = (0.42, 0.02, 0.18)", "valence_spin_splitting_meV": 0, "valence_spin_splitting_coefficient_α_eV_Å": 0, "conduction_spin_splitting_meV": 0, "conduction_spin_splitting_coefficient_α_eV_Å": 0}, "ground_state": {"method": "r²SCAN+rVV10", "program": "dft", "energy_above_hull_meV_per_atom": 63, "magnetic_order": "none"}, "notes_on_the_results": {"notes": ["Without the coupling, neither edge is a threefold level that lies clear of the other bands, so no split-off energy is given."]}, "run_times": {"this_property": ["r²SCAN single point, 2 runs (9 atoms): 5 s (36 k-points) and 8 s (150 k-points) on 4 vCPUs (AMD EPYC 9R45).", "r²SCAN single point with band energies, 2 runs (9 atoms, 36 k-points): 5 s (bands at 16 k-points) and 37 s (bands at 85 k-points) on 4 vCPUs.", "r²SCAN+SOC single point with band energies (9 atoms, 36 k-points, with a search for the band edges over many further k-points): 22 s on 16 vCPUs (Intel Xeon).", "Together these used 9.5 vCPU-minutes."]}}